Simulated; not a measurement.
{"formula": "ErVO4", "space_group": "I4_1/amd", "property": "relaxed structure and ground state", "method": {"name": "BLYP", "program": "our DFT code", "in_general": "The crystal is relaxed with density functional theory in our DFT code, a plane-wave PAW code, using BLYP, a GGA functional, with spin. DFT starts from a learned potential's guess (PET-MAD or PET-OMat) where that lies near the starting structure, and from the starting structure too where the guess goes far. A few collinear magnetic orders are tried wherever a moment survives, and the relaxation keeps the starting symmetry unless such an order lowers it. All this is at 0 K, for perfectly ordered crystals, without zero-point energy, spin–orbit coupling, a Hubbard U or long-range dispersion forces.", "caveats": ["Holding 4f in the core can leave false steps in formation energy against La and Lu, which keep it in the valence. We haven't measured them in BLYP. A frozen 4f shell overstates the lanthanides' contraction. In our r²SCAN tests against measured cells, insulators' volumes were typically 2% too large with Pr or Nd and 1 to 2% too small with Dy to Tm, against 0.5% too large with Y, La or Lu.", "Our PAW files hold the 4f electrons of Er in the core, as those of a trivalent ion, so its 4f moments and levels are left out unless a method treats that shell by name."]}, "notes": ["Er is calculated as trivalent, with its 4f electrons held in the core, so their moment and levels are left out. Its PAW file is pslibrary's, regenerated by Quantum ESPRESSO 7.5's atomic code with an added f projector that was set by agreement with VASP.", "Holding 4f in the core can leave false steps in formation energy against La and Lu, which keep it in the valence. We haven't measured them in BLYP. A frozen 4f shell overstates the lanthanides' contraction. In our r²SCAN tests against measured cells, insulators' volumes were typically 2% too large with Pr or Nd and 1 to 2% too small with Dy to Tm, against 0.5% too large with Y, La or Lu."], "values": {"volume_Å3_per_atom": 13.67, "density_g_per_cm3": 5.71, "formation_energy_eV_per_atom": -3.208, "band_gap_eV": 2.83, "least_direct_gap_eV": 2.83, "magnetic_order_without_4f_moments": "none"}, "structure": {"origin_choice": 2, "cell": {"a": 7.194, "c": 6.339}, "sites": [["Er", "4a", 0, 0.75, 0.125], ["V", "4b", 0, 0.25, 0.375], ["O", "16h", 0, 0.0652, 0.2006]], "relaxed_in": "BLYP", "starting_structure": "a measured one from the Crystallography Open Database", "before_relaxation": {"space_group": "I4_1/amd", "origin_choice": 2, "cell": {"a": 7.098, "c": 6.272}, "sites": [["Er", "4a", 0, 0.75, 0.125], ["V", "4b", 0, 0.25, 0.375], ["O", "16h", 0, 0.063, 0.2]]}}, "measured": ["Measured at an unlisted temperature: a = 7.098 Å and c = 6.272 Å (Baglio and Sovers, Journal of Solid State Chemistry 3, 458, 1971; COD 1527109). The relaxed volume is 3.8% larger. In the measured cell, the relaxed fractional coordinates put every atom within 0.02 Å of its measured place."], "notes_on_the_results": {"notes": ["Relaxed ErVO₄: space group I4_1/amd, 12 atoms in the primitive cell, 13.67 Å³ per atom, 5.71 g/cm³", "Neighbours: Er has 8 O (4 at 2.32 and 4 at 2.45 Å) [distorted ErO₈ triangular dodecahedron]. V has 4 O at 1.73 Å [VO₄ tetrahedron, angles 100 to 114°]. O has 1 V at 1.73 Å and 2 Er at 2.32 and 2.45 Å. The shortest Er–V distance is 3.17 Å, Er–Er 3.93 Å and V–V 3.93 Å.", "Formation energy: −3.208 eV per atom, from hcp Er (space group P6_3/mmc), bcc V (space group Im-3m) and O₂ molecules.", "Magnetism: no moments survive from a start with parallel spins. Er's 4f moment is left out, since its 4f electrons are held in the core.", "Band gap (BLYP): 2.83 eV, direct, at Γ."]}, "run_times": {"this_calculation": ["The learned potential PET-OMat, first guess at the structure, which DFT may not use (12 atoms): 9 s on 4 vCPUs (AMD EPYC).", "Our DFT code, BLYP single point, 2 runs (12 atoms): 3 s (256 k-points) and 4 s (4×4×4 k-mesh, spin-polarised) on 4 vCPUs (AMD EPYC).", "Our DFT code, BLYP relaxation (12 atoms, 4×4×4 k-mesh, 6 steps): 8 s on 4 vCPUs (AMD EPYC).", "Our DFT code, BLYP single point with band energies, 3 runs (12 atoms, 4×4×4 k-mesh): from 2 s (bands at 10 k-points) to 5 s (bands at 60 k-points) on 4 vCPUs, summing to 11 s.", "Together these used 2.3 vCPU-minutes."]}}